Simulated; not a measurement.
{"formula": "La4IrSn", "space_group": "P2_1/m", "property": "plasma frequency and Fermi velocity", "method": {"name": "r²SCAN", "program": "The DFT code and BoltzTraP2 26.3.1", "known_error": "In our tests on 28 metals, its plasma frequencies missed the measured ones by 13% in the median and were mostly too high, most of all in the magnets Fe and FeSn, at 1.7 and 2.6 times the measured."}, "notes": ["BoltzTraP2 interpolated the bands from 2954 irreducible k-points. The sums over the Fermi surface are at 300 K, without spin–orbit coupling. The plasma frequency is Drude's, unscreened. All electrons are taken to have one mean free path λ, which isn't calculated. Correlations that make electrons heavier are left out.", "These are the figures of the magnetic order that is given, and can change much with that order."], "caution": "The crystal's structure or ground state is in some doubt; see the notes after the results.", "structure": {"cell": {"a": 6.484, "b": 7.209, "c": 8.413, "beta": 95.16}, "sites": [["La", "2e", 0.102, 0.25, 0.0671], ["La", "2e", 0.8426, 0.25, 0.6267], ["La", "4f", 0.3978, 0.5052, 0.7801], ["Ir", "2e", 0.6811, 0.25, 0.9392], ["Sn", "2e", 0.2868, 0.25, 0.4446]], "relaxed_in": "r²SCAN", "starting_structure": "a calculated one from the Alexandria database"}, "values": {"plasma_frequency_eV": 1.56, "rms_fermi_velocity_1e5_m_per_s": 2.13, "resistivity_times_mean_free_path_1e-16_ohm_m2": 46.6, "lowest_plasma_frequency_eV": 1.45, "highest_plasma_frequency_eV": 1.76, "resistivity_times_mean_free_path_along_best_axis_1e-16_ohm_m2": 38.2, "resistivity_times_mean_free_path_along_worst_axis_1e-16_ohm_m2": 54.2}, "ground_state": {"method": "r²SCAN", "program": "dft", "energy_above_hull_meV_per_atom": 66, "magnetic_order": "antiferromagnetic"}, "notes_on_the_results": {"notes": ["The plasma frequency is 1.76 eV at 4° from the normal to the bc plane, 1.46 along b and 1.45 at 4° from c, with a root mean square of 1.56. On their own k-mesh, these sums have 0.67 states per eV and atom at the Fermi level.", "The resistivity times λ is 38.2 × 10⁻¹⁶ Ω m² along a, 50.5 along b and 54.2 normal to the ab plane, with a harmonic mean of 46.6.", "The remaining notes are on the crystal's structure and ground state.", "DFT often gives a metal weak moments that the real one lacks, so this one's may not be real."]}, "run_times": {"this_property": ["r²SCAN single point with band energies, 14 runs (12 atoms, 252 k-points, spin-polarised): from 63 s (bands at 66 k-points) to 5.5 min (bands at 591 k-points) on 16 vCPUs, summing to 50 min.", "BoltzTraP2, band interpolation and Boltzmann transport, 5 runs (12 atoms): from 4 s (18 bands, 162 irreducible k-points) to 53 s (18 bands, 2,954 irreducible k-points) on 4 vCPUs (Intel Xeon), summing to 83 s.", "Together these used 13 vCPU-hours."]}}